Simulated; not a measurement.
{"material": "amorphous SiO₂/largely crystalline HfO₂ with an oxide layer of Pr, at 10.9×10¹⁴ cations/cm²", "family": "thinner and thicker dipole layers between amorphous silica and largely crystalline hafnia", "design": {"dopant": "Pr", "codopant": null, "share": 50, "cations": 12}, "added_cations_1e14_per_cm2": {"Pr": 10.88}, "method": "Learned potentials made this structure. NEP89 quenched the two films, and PET-MAD relaxed them, and then, with every mass set to 25 u, melted the middle of the stack at 5000 K, held it at 3200 K for 4.5 ps, cooled it to 1400 K in 9 ps and then to 100 K, and relaxed it. r²SCAN in our DFT code at 500 eV (PAW, Γ point, dipole correction) then relaxed it for up to 12 steps, towards 0.12 eV/Å. Atoms tagged 0 stayed where the potentials put them, and those tagged 2 moved as one body. The undoped stacks' and crystalline oxides' values were calculated beforehand in our DFT code, with the same PAW files. A threshold shift is the vacuum step of a blank, which is the same stack with a layer of HfO₂, less this stack's. The learned potential is poor for open 4f shells, so it melted La in place of Pr, and only the DFT relaxation tells the two apart. There Pr is trivalent, with its 4f electrons held in the core, so their levels are left out of the gap. The blank's layer has as many cations as this one. What HSE06 adds to the blank is taken from a blank with eight. No cell was tested for whether bonds still join the silica to the hafnia.", "check_against_measurements": {"summary": "At these doses this method failed its check, on La, Al and Y. With 4 cations their shifts from the blank were 0.165 V off (root mean square), where predicting no shift gives 0.166, and with 12 they were 0.37 V off, against 0.29. From the stack with no layer, which wasn't the check's zero, they were 0.05 and 0.20 V off. At both doses the three came out in the measured order, and differences between them were 0.04 and 0.31 V off, against 0.26 and 0.47 for predicting none. The measured values were interpolated or scaled from other doses. The other elements, and the gap, thickness and energy, are unchecked.", "properties": {}}, "limits": "There is no silicon channel, gate metal or fixed charge, and the layer was put at the interface by hand. The potentials have no explicit long-range electrostatics. PET-MAD's energies favour large dipoles more than r²SCAN's do, so it probably exaggerates differences between layers. The slab's free faces can set its gap. The melt's height is fixed by an assumed volume for each oxide, which the added thickness mostly repeats.", "caution": "Some of these results are doubtful; see the notes after them.", "zero_of_the_shifts": "The blank only adds HfO₂ to HfO₂, which should shift nothing, yet its vacuum step lies 0.41 ± 0.05 V from that of the stack with no layer, for an unknown cause. So the zero of these shifts is unsure by about that much, and those from the blank were mostly more negative than the measured ones.", "cells": 127, "threshold_shift_V": {"mean": -0.858, "standard_error": 0.08}, "added_thickness_angstrom": {"mean": 4.202, "standard_error": 0.023}, "slab_gap_r2SCAN_plus_HSE06_opening_eV": {"mean": 4.835, "standard_error": 0.041}, "energy_per_cation_from_crystalline_oxide_eV": {"mean": -0.379, "standard_error": 0.022}, "single_cells_shifts_V": [-0.46, -0.52, -0.21, 1.77, -2.03, -1.55, -0.88, -1.19, -0.37, -0.38, 0.97, 0.18, -1.48, 0.46, -1.21, -0.05, -0.38, -1.56, 0.04, -2.0, -0.61, -0.94, -0.59, 0.32, -3.02, -1.14, -0.2, -0.75, -2.53, -1.06, -1.17, -1.13, 0.09, -1.28, -0.3, -1.63, -1.12, -0.86, -1.99, -2.29, -0.37, -2.13, -1.55, -1.8, -0.43, -0.66, -1.28, -0.97, -1.45, 0.06, -1.29, -0.21, -2.23, -0.1, 0.08, -0.91, -2.45, -1.23, -1.02, -0.4, -0.12, -1.54, -0.36, -1.18, -0.73, -2.02, -2.32, 0.24, 1.23, -0.85, -2.71, -1.7, -1.21, -1.78, -1.31, -0.89, -1.38, -1.21, -0.53, -1.43, -0.19, 0.13, -0.12, -1.01, -0.42, 0.0, -0.83, -1.16, -1.25, 0.29, -0.66, -1.2, -0.36, -1.02, -3.02, -2.09, -0.39, 0.3, -0.89, -0.0, -0.68, -0.58, 0.75, -1.05, -1.47, -1.31, 0.82, -0.38, -0.44, -0.91, -0.7, -0.9, -1.35, -0.18, 0.15, 0.5, -2.87, 0.46, -0.58, -1.17, -1.3, -0.04, -0.94, 0.2, -2.89, -0.77, -2.28], "report": "Means over 127 cells, each ± its standard error. Learned potentials melted, quenched and relaxed them, and r²SCAN relaxed their middles further.\nLeft out: 1 because the gap was under 0.2 eV.\nThreshold shift from the blank: −0.86 ± 0.08 V. Single cells scatter by 0.90 V, with quartiles of −1.31, −0.89 and −0.26 V.\nThat is a dipole of −0.21 ± 0.02 D for each added cation, counted positive where the hafnia's side is positive.\nFrom the stack with no layer, the shift would be −0.45 ± 0.08 V. At this dose that zero came nearer the measurements, on the three elements that were compared.\nFormal ionic charges on the same atoms, with no electronic screening, would give −1.49 ± 0.39 V from the blank.\nIn 4 of the cells, HSE06 at fixed atoms moves the shift by −0.02 ± 0.01 V. That isn't included.\nNo measured shift was compared for Pr.\nPr: effective coordination number 5.6, with Pr–O bonds of 2.42 Å. Of its oxygens, 45% also bind Si and 49% Hf. Its depths have a standard deviation of 2.4 Å.\nAgainst the stack with no layer, Si–O–Si bridges change by −3.9 ± 0.2 a cell, and oxygens on just one Si by +7.9 ± 0.4. Against the blank, whose HfO₂ itself opens about two bridges, they change by −1.5 ± 0.2 and +3.1 ± 0.4.\nThickness added to the stack with no layer: +4.20 ± 0.02 Å. The melt was held 4.42 Å taller, by an assumed 40.6 Å³ for each added cation with its oxygen, so this thickness mostly repeats an input.\nGap of the whole slab: 4.83 ± 0.04 eV, against 5.10 in the blank. It is r²SCAN's mean of 3.81 eV, plus the 1.03 eV that HSE06 adds in 4 of the cells.\nIn r²SCAN the highest filled state lies 95% on O, with 19% in the two unmelted outer layers. In r²SCAN the lowest empty state lies 50% on O, 27% on Hf, 16% on Pr, 6% on Si, with 49% in the two unmelted outer layers. A state's shares are as our DFT code divides it among the atoms, and another division would give other shares.\nEnergy to take in a cation from Pr₂O₃ (space group 206, relaxed in r²SCAN in VASP): −0.38 ± 0.02 eV. It includes what the fast quench leaves in the glass.\nThe learned potential is poor for open 4f shells, so it melted La in place of Pr, and only the DFT relaxation tells the two apart. There Pr is trivalent, with its 4f electrons held in the core, so their levels are left out of the gap.\nThe blank's layer has as many cations as this one. What HSE06 adds to the blank is taken from a blank with eight. No cell was tested for whether bonds still join the silica to the hafnia.\nr²SCAN's root mean square force on the melted atoms was 0.26 eV/Å before it relaxed them. The largest force left in a cell has a median of 0.12 eV/Å, and is at most 1.55.", "notes_on_the_results": {"known_limit": "Where our DFT code holds a lanthanide's 4f shell in the core, it uses pslibrary's PAW files with an added f projector. That projector was set by agreement with VASP, so a repeat in VASP isn't wholly independent. "}, "run_times": ["melt and quench of 2 cells with the learned potential PET-MAD, 64 runs (174 atoms): 2,315 to 6,805 s each on 4 vCPUs (AMD EPYC, Intel Xeon).", "r²SCAN relaxation in our DFT code, 128 runs (174 atoms): 188 to 1,014 s each on 16 vCPUs (AMD EPYC, Intel Xeon).", "HSE06 single point in our DFT code, 4 runs (174 atoms): 614 to 946 s each on 16 vCPUs (AMD EPYC, Intel Xeon)."]}